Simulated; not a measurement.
{"formula": "K2Se", "space_group": "Fm-3m", "property": "relaxed structure and ground state", "method": {"name": "LAK", "program": "VASP 6.6.1", "in_general": "The crystal is relaxed with density functional theory in VASP, a plane-wave PAW code, using LAK, a meta-GGA functional, with spin. DFT starts from a learned potential's guess (PET-MAD or PET-OMat) where that lies near the starting structure, and from the starting structure too where the guess goes far. A few collinear magnetic orders are tried wherever a moment survives, and the relaxation keeps the starting symmetry unless such an order lowers it. All this is at 0 K, for perfectly ordered crystals, without zero-point energy, spin–orbit coupling, a Hubbard U or long-range dispersion forces. VASP gives the energies, forces and stresses, and our own optimiser moves the atoms and the cell, with the stress corrected for the finite cutoff."}, "values": {"volume_Å3_per_atom": 37.45, "density_g_per_cm3": 2.32, "formation_energy_eV_per_atom": -1.295, "band_gap_eV": 2.53, "least_direct_gap_eV": 2.66, "magnetic_order": "none"}, "structure": {"cell": {"a": 7.66}, "sites": [["K", "8c", 0.25, 0.25, 0.25], ["Se", "4a", 0, 0, 0]], "relaxed_in": "LAK", "starting_structure": "a measured one from the Crystallography Open Database", "before_relaxation": {"space_group": "Fm-3m", "cell": {"a": 7.676}, "sites": [["K", "8c", 0.25, 0.25, 0.25], ["Se", "4a", 0, 0, 0]]}}, "measured": ["Measured at an unlisted temperature: a = 7.676 Å (Zintl et al., Zeitschrift für Elektrochemie und angewandte physikalische Chemie 40, 588, 1934; COD 1011376). Cells that old were often given in kX units, and so may be 0.2% too short. The relaxed volume is 0.6% smaller."], "notes_on_the_results": {"notes": ["Relaxed K₂Se: space group Fm-3m, 3 atoms in the primitive cell, 37.45 Å³ per atom, 2.32 g/cm³", "Neighbours: K has 4 Se at 3.32 Å [KSe₄ tetrahedron]. Se has 8 K at 3.32 Å [SeK₈ cube]. The shortest K–K distance is 3.83 Å.", "Formation energy: −1.295 eV per atom, from bcc K (space group Im-3m) and trigonal Se (space group P3_121).", "Magnetism: no moments survive from a start with parallel spins.", "Band gap (LAK): 2.53 eV, indirect, from X to Γ. The least direct gap is 2.66 eV, at Γ."]}, "run_times": {"this_calculation": ["VASP, LAK single point (3 atoms, 4×4×4 k-mesh, spin-polarised, light settings): 33 s on 4 vCPUs (AMD EPYC).", "The learned potential PET-OMat, finite-difference Hessian to precondition DFT's relaxation, 2 runs (3 atoms): 10 to 12 s each on 4 vCPUs (AMD EPYC).", "VASP, LAK relaxation, 2 runs (3 atoms, 3 steps): 95 s (4×4×4 k-mesh) and 1.7 min (6×6×6 k-mesh) on 4 vCPUs (AMD EPYC).", "VASP, LAK single point with band energies (3 atoms, 5×5×5 k-mesh, bands at 41 k-points): 2.0 min on 4 vCPUs (AMD EPYC).", "Together these used 25 vCPU-minutes."]}}